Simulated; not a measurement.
{"formula": "La3Ga5SnO14", "space_group": "P321", "property": "point defect", "of": {"defect": "Zr on La's site"}, "method": {"name": "HSE06 supercell at one k-point, with the atoms held where r²SCAN left them after a search in PBEsol, and corrected for its size", "program": "VASP 6.6.1, with our DFT code for the band gap and the permittivities, and pydefect 0.10.1 for the correction"}, "notes": ["Where Zr has a partly filled d or f shell, its levels are less sure, since its structures and spins come from semilocal functionals, and a hybrid too can misplace such a shell.", "Only the nearest neighbours are listed, so longer bonds may be left out.", "The remaining notes are on the crystal's structure and ground state.", "The gap in r²SCAN is typically 20 to 30% too narrow, by our tests."], "caution": "Some of these results are doubtful; see the notes after them.", "structure": {"cell": {"a": 8.281, "c": 5.167}, "sites": [["La", "3e", 0.4279, 0, 0], ["Ga", "2d", "1/3", "2/3", 0.4697], ["Ga", "3f", 0.7558, 0, 0.5], ["Sn", "1a", 0, 0, 0], ["O", "2d", "1/3", "2/3", 0.8191], ["O", "6g", 0.0828, 0.2266, 0.7585], ["O", "6g", 0.147, 0.6886, 0.3049]], "relaxed_in": "r²SCAN", "starting_structure": "a measured one from the Crystallography Open Database"}, "values": {"host_band_gap_eV": 5.18, "stable_charges": [2, 1, -1], "transition_levels": [{"charges": "+2/+1", "above_valence_band_eV": 0.8, "below_conduction_band_eV": 4.37}, {"charges": "+1/-1", "above_valence_band_eV": 4.32, "below_conduction_band_eV": 0.86}]}, "ground_state": {"method": "r²SCAN", "program": "our DFT code", "energy_above_hull_meV_per_atom": 0, "magnetic_order": "none"}, "notes_on_the_results": {"notes": ["By its imaginary polar vibration the perfect crystal would distort at 0 K, and these numbers are for the undistorted form.", "Charges from +2 to −1 were calculated, in a supercell of 69 atoms whose images lie 9.8 Å apart. There, at one mean-value k-point, away from Γ, VASP relaxed 14 defect structures with PBEsol, and then, with r²SCAN, the best at each charge that the defect held. A relaxation stops, often at its first step in the second functional, once it is predicted to gain under 4 meV more in the first or 8 meV in the second, and that gain is counted. One that runs out of steps may have up to 50 meV left. The size correction (after Kumagai and Oba) uses a static permittivity taken as 19 to 112 by axis. In our DFT code's perturbation theory with r²SCAN a polar vibration is imaginary, at 20i cm⁻¹, so the crystal has no static permittivity of its own, and that vibration is taken as real and very soft.", "VASP then ran HSE06 on five of the defect's structures and on the perfect cell, with the atoms held. Those are the states that were stable in r²SCAN or might become so, with any other spin that lay lowest in PBEsol but that neither of the two could hold, and the hybrid hasn't tested any other charge. The valence-band top is the perfect cell's highest level, moved by r²SCAN's step from its k-point to the true top, and the gap of 5.2 eV is HSE06's by our DFT code. These values leave out spin–orbit coupling, which hardly changes the ground state's gap.", "As the Fermi level rises through the gap, the defect's charge goes from +2 to +1, then −1. (+2/+1) lies 0.80 eV above the valence-band top and 4.37 eV below the conduction-band bottom. (+1/−1) lies 4.32 eV above the valence-band top and 0.86 eV below the conduction-band bottom. It takes more than one electron at once (negative U), and there the charge 0 lies 0.60 eV higher.", "Counting from the valence-band top, the study from r²SCAN's energies, in the same gap, has (+2/+1) at 0.85 eV; (+1/−1) at 4.26 eV.", "At a charge of +1, it has 7 O at 2.15 to 2.60 Å, where La had 8 O at 2.44 to 2.92 Å (of which 1 O is now 3.46 Å away). At a charge of +2, with one unpaired electron and 89% of the atoms' spin on two O, it has 7 O at 2.13 to 2.39 Å, where La had 8 O at 2.44 to 2.92 Å (of which 1 O is now 3.60 Å away), and lies 0.3 Å off the site. At a charge of −1, it has 6 O at 1.95 to 2.33 Å, where La had 8 O at 2.44 to 2.92 Å (of which 2 O are now 3.70 to 3.77 Å away), and lies 0.4 Å off the site, and one O atom has moved 1.5 Å off its site.", "In the study in r²SCAN, the last hole at a charge of +2 is bound hardly more deeply, if at all, than one that traps itself in the perfect crystal, which gains 0.78 eV with its self-interaction avoided. So it may belong or pass to the host, and that charge may not be stable. HSE06 often makes so wide a gap too narrow, by a few tenths of an eV or, in the widest, by over 2 eV, so levels may lie further from one edge or both than is given, and one just inside the true gap may be missed."], "on_the_method": {"known_error": "Twenty donors' levels were 0.13 eV from measured ones on average, but the eight deeper than 0.1 eV were 0.3 off and the worst 1.2."}}, "run_times": {"this_property": ["Our DFT code, r²SCAN single point (23 atoms, 36 k-points): 14 s on 4 vCPUs (AMD EPYC).", "Our DFT code, HSE06 single point with band energies (23 atoms, 36 k-points, bands at 1 k-point): 1.8 min on 16 vCPUs (AMD EPYC).", "Our DFT code, r²SCAN single point with band energies (23 atoms, 72 k-points, bands at 4 k-points): 20 s on 4 vCPUs (AMD EPYC).", "Our DFT code, r²SCAN DFPT Γ-point phonons, permittivity and Born charges with their ground state (23 atoms, 36 k-points, further k-points of its own for the field's response): 80 s on 16 vCPUs (AMD EPYC).", "pydefect, finite-size charge corrections, 23 runs: 2 to 4 s each on 4 vCPUs, summing to 61 s.", "Its runs, timed or not, include those on the perfect crystal, and the semilocal search for the defect's structures."]}}